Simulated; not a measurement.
{"formula": "InSbS", "space_group": "Cm", "property": "Bader charges", "method": {"name": "r²SCAN+rVV10, with Bader's analysis of the density", "program": "our DFT code", "known_error": "In our tests on over 100 crystals, our DFT code's and VASP's mean charges of an element differed by 0.01 e in the median, and by about 0.3 e at most, in perchlorates, where our DFT code's match a calculation with all the electrons."}, "notes": ["Sites are numbered by element in the order of the structure's list, and are given only where an element's atoms differ by 0.05 e or more.", "A Bader charge is not an oxidation state: in a salt it's usually smaller, and in an alloy it also counts how the atoms share the space.", "Our own script averages the atoms' charges, and gives any maximum of the density on a bond between two like atoms of a non-metal or metalloid to those atoms.", "The values leave out spin–orbit coupling.", "The remaining notes are on the crystal's structure and ground state.", "Without spin–orbit coupling, a narrow gap in r²SCAN+rVV10 of a compound of Sb, Te, Hg or Tl can be too wide as well as too narrow."], "caution": "The crystal's structure or ground state is in some doubt; see the notes after the results.", "structure": {"cell": {"a": 12.817, "b": 4.022, "c": 7.246, "beta": 116.95}, "sites": [["In", "2a", 0, 0, 0], ["In", "2a", 0.2284, 0, 0.6379], ["Sb", "2a", 0.2304, 0, 0.0294], ["Sb", "2a", 0.8893, 0, 0.2636], ["S", "2a", 0.4455, 0, 0.7499], ["S", "2a", 0.6428, 0, 0.4222]], "relaxed_in": "r²SCAN+rVV10", "starting_structure": "a calculated one from the Alexandria database"}, "values": {"mean_charges_e": {"In": 1.0, "Sb": -0.03, "S": -0.97}, "charges_of_unlike_sites_e": {"In1": 0.88, "In2": 1.11, "Sb1": -0.25, "Sb2": 0.19}, "mean_basin_volumes_Å3": {"In": 20.7, "Sb": 32.7, "S": 29.8}}, "ground_state": {"method": "r²SCAN+rVV10", "program": "our DFT code", "energy_above_hull_meV_per_atom": 70, "magnetic_order": "none"}, "notes_on_the_results": {"notes": ["The remaining notes are on the crystal's structure and ground state.", "The crystal lies 70 meV per atom above another structure of this formula, one from our own calculations in space group Pnma."]}, "run_times": {"this_property": ["Our DFT code, r²SCAN+rVV10 single point with Bader charges (6 atoms, 240 k-points): 26 s on 4 vCPUs (AMD EPYC)."]}}